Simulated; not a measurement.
{"subject": "Diffusion of one Sn adatom at a B step (with a triangular microfacet) of Ni(111)", "series": ["Adatoms at a B step (with a triangular microfacet) of Ni(111), in which the adatom changes", "Sn adatoms at a B step (with a triangular microfacet) of metals' close-packed faces, in which the substrate's metal changes"], "substrate": "The cell has Ni₉₆ and one adatom, in 10.05 × 11.79 Å at 90°, and is 24.6 Å high. It was cut from the fcc crystal (a = 3.554 Å in RPBE), with close-packed rows along x, and its lowest 48 atoms are held. The slab is the vicinal (3 3 2) face, whose straight steps have no kinks and lie only five or six rows apart. In RPBE the slab's moments of over 0.3 μB are all parallel. The clean slab was relaxed in each semilocal method, also from one random shake, which found nothing lower by over 0.02 eV. No other reconstruction was tried, whatever the real face does.", "method": {"RPBE": "Plane-wave PAW in the DFT code, with a cutoff of 420 eV (the middle of a smooth one), 3 × 3 k-points centred on Γ, Gaussian smearing of 0.15 eV extrapolated to zero, and a dipole correction. Spin is collinear, with a free moment. Each site and saddle is converged to 0.03 eV/Å on DFT's own forces, and each saddle's DFT curvature along its path is negative or nearly zero, unless a doubt says otherwise. Forces had an SCF tolerance of 1e-6 eV an atom, which is looser than the default. Each energy had the default, and the program's search for lower electronic states. In a magnetic slab that search keeps the order of the slab's moments.", "r²SCAN+rVV10": "Converged in the same way at its own lattice constant (-2.5%), with a cutoff of 510 eV. Its points began at RPBE's, and it had no search of its own for other sites or paths.", "search": "The learned potential PET-OMat-S v1.0.0, corrected to this case's 32 RPBE points, proposed the structures. From 17 unlike places it found 6 sites and traced 5 paths between sites, and 3 exchanges with one surface atom, of which DFT followed the lowest if it came within about 0.6 eV of the hops. Every energy here is DFT's, but which sites a saddle joins, and the stability of each point in other directions, rest on that corrected potential.", "left_out": "The energies have no zero-point or thermal part, and no spin–orbit coupling. The cell is neutral, and the surface has no defects but those named."}, "known_errors": ["Against 5 measured barriers along steps, r²SCAN+rVV10's median error is 35% (0.27 eV), and against 10 measured Ehrlich–Schwoebel barriers it is 0.15 eV (120% of their mean size), with 0.68 eV the worst. PBEsol's are 39% and 136%, and RPBE's 30% and 98%. Always guessing the median measured value would err by 18% and 0.05 eV (44%), so both miss our marks. It was noticed afterwards that one measured descent probably counts from a trap at the step's brink. Counted so, r²SCAN+rVV10's median error falls to 0.10 eV (85%), which still misses. Real steps have kinks, at which descent can be easier. On flat faces, mostly of metals, r²SCAN+rVV10's barriers have a median error of 26% against 87 measurements, which misses our mark of 20%.", "Against 26 measured adsorption energies of metal atoms, nearly all on metals, r²SCAN+rVV10's median error is 26% (0.53 eV; always guessing the measured median gives 15%), and it binds too strongly in 21. That misses our mark of 10%.", "A harder search from other starts, begun on another potential, was made for 7 random cases of this sort (1 slower one had not ended, and may do worse). It changed none of 27 barriers by over 0.03 eV, and 1 more had a value in only one of the searches. Rearranged structures are only met by chance, and it met one over 0.1 eV below the usual search's lowest in none of those cases.", "In 4 random cases at steps, one more layer with a finer k-mesh and more vacuum changed barriers by a mean of 0.02 eV (4% of their mean size) and at most 0.05 eV, and adsorption energies by a mean of 0.01 eV (1% or less of their mean size) and at most 0.01 eV. It changed one case's Ehrlich–Schwoebel barriers by more, from +0.09 to -0.06 eV by a hop, and from -0.07 to -0.16 by exchange. Wider terraces weren't tried. "], "meanings": "An adsorption energy is from the clean slab and the free atom, and is negative where the atom binds. The terrace's hop runs along the step, between the first and second rows behind the edge's own. A barrier for descending counts from the lowest site at the brink, or from the terrace's if the brink has none. An Ehrlich–Schwoebel barrier is the descent's saddle less that of the terrace's hop. In an exchange the adatom takes the place of an atom of the edge, and pushes it out to the step's foot. Exchange on the terrace and along the foot isn't covered, though on some (100) faces it is the terrace's easier move.", "energies_eV": {"barrier for hopping on the terrace": {"RPBE": 0.056, "r²SCAN+rVV10": 0.064}, "barrier for hopping along the step's foot": {"RPBE": 0.275, "r²SCAN+rVV10": 0.33}, "barrier for descending by a hop": {"RPBE": 0.503, "r²SCAN+rVV10": 0.535}, "Ehrlich–Schwoebel barrier, by a hop": {"RPBE": 0.496}, "barrier for descending by exchange": {"RPBE": 0.311, "r²SCAN+rVV10": 0.336}, "Ehrlich–Schwoebel barrier, by exchange": {"RPBE": 0.305}, "energy at the step's foot, from the terrace": {"RPBE": -0.552}, "adsorption energy at the step's foot": {"RPBE": -4.198, "r²SCAN+rVV10": -5.084}}, "rates_per_second": {"about": "At 25, 100, 250 and 400 °C, for crossing one copy of that saddle from the site that its barrier counts from, by transition-state theory with no tunnelling or recrossing. Every method takes RPBE's prefactors, which treat the adatom alone, on a held slab, as a quantum harmonic oscillator. The prefactors haven't been checked against measurements, and an error of 0.1 eV in a barrier changes a rate 49-fold at 25 °C and 5.6-fold at 400 °C.", "hopping on the terrace": {"prefactor": "1.2e12, 1.2e12, 1.2e12, 1.2e12 (from vibrations of 1.6, 1.6 and 4.3 THz at the site, and 2.1 and 4.4 THz across the saddle)", "RPBE": "1.3e11, 2.0e11, 3.4e11, 4.4e11", "r²SCAN+rVV10": "9.6e10, 1.6e11, 2.8e11, 3.9e11"}, "hopping along the step's foot": {"prefactor": "1.5e12, 1.5e12, 1.5e12, 1.5e12 (from vibrations of 1.8, 2.9 and 3.6 THz at the site, and 3.4 and 3.7 THz across the saddle)", "RPBE": "3.3e7, 2.9e8, 3.3e9, 1.3e10", "r²SCAN+rVV10": "3.9e6, 5.2e7, 9.8e8, 5.0e9"}, "descending by a hop": {"prefactor": "9.8e11, 9.8e11, 9.8e11, 9.8e11 (from vibrations of 1.4, 1.6 and 4.3 THz at the site, and 2.3 and 4.4 THz across the saddle)", "RPBE": "3.1e3, 1.6e5, 1.4e7, 1.7e8", "r²SCAN+rVV10": "8.9e2, 5.8e4, 6.9e6, 9.7e7"}, "descending by exchange": {"prefactor": "1.2e12, 1.2e12, 1.2e12, 1.2e12 (assumed to be that for hopping on the terrace, so these rates may be tenfold off or more)", "RPBE": "6.4e6, 7.3e7, 1.2e9, 5.5e9", "r²SCAN+rVV10": "2.4e6, 3.4e7, 6.7e8, 3.5e9"}}, "sites_and_saddles_in_RPBE": {"terrace site": {"nearest_neighbours_A": "3 Ni at 2.57", "distance_beyond_the_edge's_row_A": -2.84, "height_over_the_edge's_row_A": 2.19, "most_displaced_atom_of_the_slab": "Ni, by 0.03 Å", "adatom's_Bader_charge_e": 0.44, "adatom's_Hirshfeld_moment_muB_along_the_top_layer's": -0.14, "change_in_the_work_function_eV": -0.22, "atoms_around_the_adatom_A": "Sn 0.00 0.00 0.00; Ni 0.00 -1.07 -2.33; Ni -1.28 1.08 -1.95; Ni 1.28 1.08 -1.95; Ni 0.00 3.17 -1.64; Ni -2.52 -1.05 -2.31; Ni 2.52 -1.05 -2.31"}, "saddle on the terrace": {"energy_over_the_terrace_site_eV": 0.056, "nearest_neighbours_A": "2 Ni at 2.51, 1 Ni at 2.95, 1 Ni at 2.99", "distance_beyond_the_edge's_row_A": -3.21, "height_over_the_edge's_row_A": 2.18, "most_displaced_atom_of_the_slab": "Ni, by 0.07 Å", "adatom's_Bader_charge_e": 0.44, "adatom's_Hirshfeld_moment_muB_along_the_top_layer's": -0.14, "change_in_the_work_function_eV": -0.23, "adatom's_rough_share_of_the_motion_along_the_path": 0.98, "atoms_around_the_adatom_A": "Sn 0.00 0.00 0.00; Ni 0.68 -0.71 -2.31; Ni -0.64 1.50 -1.91; Ni -1.85 -0.68 -2.19; Ni 1.88 1.42 -1.83; Ni -0.61 -2.82 -2.63; Ni -3.13 1.45 -1.89; Ni 0.64 3.56 -1.58; Ni 3.17 -0.68 -2.25"}, "site at the brink": {"energy_over_the_terrace_site_eV": 0.05, "nearest_neighbours_A": "2 Ni at 2.56, 1 Ni at 2.60", "distance_beyond_the_edge's_row_A": -1.41, "height_over_the_edge's_row_A": 2.15, "most_displaced_atom_of_the_slab": "Ni, by 0.04 Å", "adatom's_Bader_charge_e": 0.41, "adatom's_Hirshfeld_moment_muB_along_the_top_layer's": -0.15, "change_in_the_work_function_eV": -0.19, "atoms_around_the_adatom_A": "Sn 0.00 0.00 0.00; Ni -1.29 -0.36 -2.18; Ni 1.29 -0.36 -2.18; Ni 0.00 1.80 -1.88; Ni 0.00 -2.46 -2.54; Ni -2.51 1.76 -1.86; Ni 2.51 1.76 -1.86; Ni 0.00 0.77 -4.07"}, "saddle of the descent by a hop": {"energy_over_the_terrace_site_eV": 0.553, "nearest_neighbours_A": "2 Ni at 2.46", "distance_beyond_the_edge's_row_A": 1.07, "height_over_the_edge's_row_A": 1.79, "most_displaced_atom_of_the_slab": "Ni, by 0.07 Å", "adatom's_Bader_charge_e": 0.42, "adatom's_Hirshfeld_moment_muB_along_the_top_layer's": -0.16, "change_in_the_work_function_eV": -0.23, "adatom's_rough_share_of_the_motion_along_the_path": 0.98, "atoms_around_the_adatom_A": "Sn 0.00 0.00 0.00; Ni -1.32 -0.72 -1.95; Ni 1.33 -0.72 -1.95; Ni 0.00 -2.81 -2.25; Ni 0.00 0.45 -3.69; Ni -3.77 -0.73 -1.94; Ni 3.78 -0.73 -1.94"}, "saddle of the descent by exchange": {"energy_over_the_terrace_site_eV": 0.361, "nearest_neighbours_A": "1 Ni at 2.51, 2 Ni at 2.58", "distance_beyond_the_edge's_row_A": -0.77, "height_over_the_edge's_row_A": 1.82, "most_displaced_atom_of_the_slab": "Ni, by 0.85 Å", "adatom's_Bader_charge_e": 0.34, "adatom's_Hirshfeld_moment_muB_along_the_top_layer's": -0.1, "change_in_the_work_function_eV": -0.11, "adatom's_rough_share_of_the_motion_along_the_path": 0.23, "atoms_around_the_adatom_A": "Sn 0.00 0.00 0.00; Ni -0.01 1.93 -1.61; Ni 1.29 -1.08 -1.96; Ni -1.30 -1.08 -1.95; Ni 2.39 1.08 -1.63; Ni -2.41 1.08 -1.63; Ni -0.01 0.12 -3.75; Ni -0.01 -3.16 -2.34"}, "site at the step's foot": {"energy_over_the_terrace_site_eV": -0.552, "nearest_neighbours_A": "2 Ni at 2.63, 3 Ni at 2.68", "distance_beyond_the_edge's_row_A": 2.35, "height_over_the_edge's_row_A": 0.25, "most_displaced_atom_of_the_slab": "Ni, by 0.05 Å", "adatom's_Bader_charge_e": 0.37, "adatom's_Hirshfeld_moment_muB_along_the_top_layer's": -0.06, "change_in_the_work_function_eV": -0.03, "atoms_around_the_adatom_A": "Sn 0.00 0.00 0.00; Ni -1.27 1.06 -2.05; Ni 1.27 1.06 -2.05; Ni -1.26 -2.28 -0.62; Ni 1.26 -2.28 -0.62; Ni 0.00 -1.11 -2.44; Ni 0.00 3.17 -1.68; Ni -2.52 -1.08 -2.38; Ni 2.52 -1.08 -2.38"}, "saddle along the step's foot": {"energy_over_the_terrace_site_eV": -0.277, "nearest_neighbours_A": "1 Ni at 2.47, 1 Ni at 2.50, 2 Ni at 2.92", "distance_beyond_the_edge's_row_A": 2.35, "height_over_the_edge's_row_A": 0.3, "most_displaced_atom_of_the_slab": "Ni, by 0.16 Å", "adatom's_Bader_charge_e": 0.44, "adatom's_Hirshfeld_moment_muB_along_the_top_layer's": -0.06, "change_in_the_work_function_eV": -0.07, "adatom's_rough_share_of_the_motion_along_the_path": 0.96, "atoms_around_the_adatom_A": "Sn 0.00 0.00 0.00; Ni 0.00 1.14 -2.19; Ni 0.00 -2.41 -0.66; Ni 1.25 -1.07 -2.42; Ni -1.25 -1.07 -2.42; Ni 2.51 1.06 -2.10; Ni -2.51 1.06 -2.10; Ni 2.50 -2.27 -0.67; Ni -2.50 -2.27 -0.67; Ni 1.27 3.19 -1.75; Ni -1.27 3.19 -1.75"}}, "clean_surface": {"work_function_eV": {"RPBE": 4.65, "r²SCAN+rVV10": 4.72}, "largest_Hirshfeld_moment_of_an_atom_muB": {"RPBE": 0.78, "r²SCAN+rVV10": 0.9}}, "free_atom": {"moment_muB": {"RPBE": 2.0, "r²SCAN+rVV10": 2.0}}, "run_times": ["r²SCAN+rVV10 relaxation of a bulk metal in the DFT code (1 atoms): 9 s on 8 vCPUs (AMD EPYC).", "r²SCAN+rVV10 relaxation of a clean slab (96 atoms): 1,199 s on 16 vCPUs (AMD EPYC).", "RPBE relaxation of a bulk metal in the DFT code (1 atoms): 8 s on 8 vCPUs (AMD EPYC).", "RPBE relaxation of a clean slab, 2 runs (96 atoms): 97 to 498 s each on 16 vCPUs (AMD EPYC).", "search for sites and paths on the learned potential PET-OMat-S v1.0.0 (97 atoms): 109 s on 8 vCPUs (Intel Xeon).", "RPBE single points that steer the search in the DFT code, 8 runs (97 atoms): 15 to 22 s each on one H100.", "search for sites and paths on the learned potential PET-OMat-S v1.0.0, corrected to the DFT points so far, 3 runs (97 atoms): 172 to 449 s each on 8 vCPUs (AMD EPYC).", "RPBE points that settle a minimum, and its search for lower states, in the DFT code, 4 runs (97 atoms): 33 to 41 s each on one H100.", "RPBE points that settle a saddle, and its search for lower states, in the DFT code, 4 runs (97 atoms): 34 to 48 s each on one H100.", "RPBE single point of a clean slab, with the search for lower states, in the DFT code (96 atoms): 333 s on 16 vCPUs (AMD EPYC).", "RPBE states of a free atom in the DFT code (1 atoms): 39 s on 8 vCPUs (AMD EPYC).", "RPBE single points for the adatom's vibrations in the DFT code, 6 runs (97 atoms): 31 to 44 s each on one H100.", "r²SCAN+rVV10 single point of a clean slab, with the search for lower states, in the DFT code (96 atoms): 935 s on 16 vCPUs (AMD EPYC).", "r²SCAN+rVV10 states of a free atom in the DFT code (1 atoms): 259 s on 8 vCPUs (AMD EPYC).", "r²SCAN+rVV10 points that settle a minimum, and its search for lower states, in the DFT code, 3 runs (97 atoms): 56 to 69 s each on one H100.", "r²SCAN+rVV10 points that settle a saddle, and its search for lower states, in the DFT code, 4 runs (97 atoms): 60 to 78 s each on one H100."]}